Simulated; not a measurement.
{"material": "A free film of polar orthorhombic (Pca2₁) Hf0.5Zr0.5O2 with (001) faces, 6 layers of cations thick, at its crystal's own lattice, with 1 × (HCl taken up) on each face of the cell", "series": ["A free film of polar orthorhombic (Pca2₁) Hf0.5Zr0.5O2 with (001) faces, 6 layers of cations thick, at its crystal's own lattice, with both faces ended alike. What changes is the ending.", "A free film of a compound in the phase polar orthorhombic (Pca2₁) with (001) faces, 6 layers of cations thick, at its crystal's own lattice, with 1 × (HCl taken up) on each face of the cell. What changes is the compound.", "A free film of Hf0.5Zr0.5O2 with faces that come from the fluorite cube's {100}, 6 layers of cations thick, at its crystal's own lattice, with 1 × (HCl taken up) on each face of the cell. What changes is the phase and its face.", "A free film of polar orthorhombic (Pca2₁) Hf0.5Zr0.5O2 with (001) faces, 6 layers of cations thick, at its crystal's own lattice, with n × (HCl taken up) on each face of the cell. What changes is the number n."], "method": "Plane-wave PAW DFT in VASP 6.6.1, with static nuclei and a 600 eV cutoff, on a neutral periodic film of Zr6Hf6O24Cl2H2 with 14 Å of vacuum and a dipole correction. It was cut from the crystal's r²SCAN+rVV10 structure (indexed on a cell of 5.249, 5.038 and 5.061 Å at 90.0°, 90.0° and 90.0°), with a face of 5.038 × 5.249 Å at 90.0°. Hf and Zr fill alternate planes, which cross the film. Energies are on a 2×2 k-mesh that is shifted off Γ. Levels are on a 2×2 one with Γ, which can miss a band's edge, and so are HSE06's energies, as differences from r²SCAN+rVV10's. One-shot HSE06 is HSE06's energy and levels on r²SCAN+rVV10's orbitals, without self-consistency. There is no vibrational energy, substrate or electrode. The learned potential PET-MAD, with an electrostatic term of ours, relaxed 870 arrangements of a face on 1 cut of the crystal, with the inside held, and then 65 whole films. It also relaxed 2 starts made from the forms that like films take at another thickness or strain, in a smaller cell or in a like compound, or from its own with Hf and Zr exchanged. This film comes from such a start. With steps from PET-MAD, r²SCAN+rVV10 relaxed 8 structures, and this is the lowest. The others ended +1.30, +1.31, +1.31, +1.32, +1.32, +1.33 and +1.33 eV from it. One that only DFT keeps may have little or no barrier against leaving its phase. No larger cell was searched, and no other phase unless this film or a like one fell into it. Every atom was free, with no symmetry. The other functionals' values are single points on that structure and on its crystal's. By our own marks, a film keeps its phase if at most a twentieth of its middle layers' bonds break, as few are new, and as vectors they lie within 0.35 Å of the crystal's on average. A bond that moves by over 1.2 Å counts as broken.", "known_errors": ["We have no measured energy for this sort of ending.", "The crystals' ionisation energies in HSE06, one-shot or self-consistent, against 9 from photoemission on oxides and GaN: 7% off on average (our mark is 10%), and 3 are too large in size; the changes between them are 71% off (mark 50%), and 24 of 27 go the right way. This missed our marks.", "A search with twice the effort, from another seed, found a lower form, by over 0.02 J/m², in 3 of 34 films with an ending or moved ions that keep their phase. The largest gain was 0.09 J/m², or 8% of their mean surface energy.", "The records give the forms so found, but a film with no such start may have missed as much.", "With hydrogen on the faces, the levels depend on which of several nearly tied arrangements is lowest. In 33 of our first 94 watered films with several forms, those within 0.1 eV of each other differed by over 0.5 eV in the vacuum's step, and by up to 1.9 eV, or 30% of an ionisation energy.", "In PBEsol, Quantum ESPRESSO's energies for each area differ from VASP's by 1.1% on average, in 82 of our bare films.", "On average over the 306 of our bare Hf0.5Zr0.5O2 films that had both, one-shot HSE06 differs from self-consistent HSE06 by 0.2% in the energy for each area, +0.05 eV (+0.6%) in the ionisation energy and +0.13 eV (+2.4%) in the gap."], "doubts": ["Some of these results are doubtful; see the notes after them."], "thickness_at_the_crystal's_density_nm": 1.52, "r²SCAN+rVV10_phase": "Of the 42 bonds that its middle has as cut, it has broken 20, and it has made 6 new. As vectors they lie 1.20 Å from the crystal's. The coordination there is 6.7. So it has left its phase, as it was cut. Of the compound's crystals that we calculated, each turned and strained to fit, the nearest to its middle is monoclinic (P2₁/c), with the atoms a root-mean-square 0.04 Å off, and the next is polar orthorhombic (Pca2₁), at 0.42 Å.", "energies": {"about": "The film's energy over that of its crystal and the gases, for the area of its two faces, so it's their mean. The cell takes up 2 HCl, as free molecules at 0 K.", "excess_energy_J_per_m2": {"r²SCAN+rVV10": 0.482, "r²SCAN": 0.316, "PBEsol": 0.266, "LDA": 0.306, "one-shot HSE06": 0.238, "HSE06": 0.235, "spread_as_percent_of_the_main_value": 51}, "the_compound's_usual_phase": "monoclinic (P2₁/c)", "the_film's_energy_over_that_phase's_crystal_and_the_gases_meV_per_cation": {"r²SCAN+rVV10": 171.9, "r²SCAN": 142.4, "PBEsol": 128.9, "LDA": 128.0, "one-shot HSE06": 132.2, "HSE06": 131.9}, "its_own_crystal's_part_of_that_meV_per_cation": {"r²SCAN+rVV10": 39.3, "r²SCAN": 55.3, "PBEsol": 55.8, "LDA": 43.9, "one-shot HSE06": 66.7, "HSE06": 67.1}, "coverage": "3.78 × (HCl taken up) per nm²", "energy_of_the_change_from_the_bare_film_eV": {"for": "each (HCl taken up)", "r²SCAN+rVV10": -2.141, "r²SCAN": -1.909, "PBEsol": -1.896, "LDA": -2.352, "one-shot HSE06": -1.772, "HSE06": -1.772, "methods_agree_on_the_sign": "yes"}}, "r²SCAN+rVV10_stress": {"about": "The film's stress beyond its crystal's, as the mean of its two faces. It's positive where a face would shrink, and x is along the cell's first axis.", "excess_stress_N_per_m": {"xx": -1.43, "yy": -0.23, "xy": -1.77}}, "r²SCAN+rVV10_polarisation": {"the_crystal's_bound_charge_by_formal_charges": "0.91 e on each face of the cell (55 μC/cm²), positive on the bottom"}, "levels_eV": {"the_top's_vacuum_over_the_bottom's": {"r²SCAN+rVV10": -0.41, "r²SCAN": -0.41, "PBEsol": -0.4, "LDA": -0.42, "HSE06": -0.41}, "about_the_edges": "Against the vacuum beside each face. The film's own edges are its last filled and first empty levels, wherever in the film they lie.", "the_film's_own_edges": {"r²SCAN+rVV10": {"top": {"ionisation_energy": 7.53, "electron_affinity": 3.58}, "bottom": {"ionisation_energy": 7.94, "electron_affinity": 3.99}, "gap": 3.95}, "one-shot HSE06": {"top": {"ionisation_energy": 8.22, "electron_affinity": 3.13}, "bottom": {"ionisation_energy": 8.64, "electron_affinity": 3.54}, "gap": 5.09}, "HSE06": {"top": {"ionisation_energy": 8.19, "electron_affinity": 3.22}, "bottom": {"ionisation_energy": 8.6, "electron_affinity": 3.63}, "gap": 4.97}}}, "r²SCAN+rVV10_structure": {"about": "Coordinations are Hoppe's effective ones, with their weighted bond lengths. An anion's charge is Bader's, with its hydrogens'. A face's anions are those down to 1.2 Å under its outer layer of cations.", "space_group_within_0.05_A": "P1", "its_cut_leaves_two_like_faces": false, "the_crystal": {"coordination": 6.8, "bond_A": 2.139, "bader_charge_e": 2.67, "anions": ["4 O on 3 cations at 2.11 Å, -1.33 e", "4 O on 4 cations at 2.18 Å, -1.34 e"]}, "layers_of_cations_from_the_top": {"coordination": [5.5, 6.7, 6.7, 6.7, 6.6, 6.1], "bond_A": [2.114, 2.133, 2.132, 2.132, 2.129, 2.154], "bader_charge_e": [2.62, 2.66, 2.66, 2.66, 2.66, 2.61]}, "spacings_between_them_A": [2.547, 2.597, 2.59, 2.607, 2.609], "their_changes_from_the_crystal's_percent": [0.6, 2.7, 2.4, 3.0, 3.1], "each_face's_anions_and_any_foreign_ones_inside": {"top": ["1 Cl on 1 cation at 2.46 Å, -0.69 e", "1 O on 2 cations at 1.98 Å, -1.26 e", "1 O on 3 cations at 2.06 Å, -1.28 e", "1 O on 4 cations at 2.20 Å, -1.36 e", "1 OH on 2 cations at 2.15 Å, -0.67 e"], "bottom": ["1 Cl on 2 cations at 2.63 Å, -0.67 e", "1 O on 2 cations at 1.99 Å, -1.22 e", "1 O on 3 cations at 2.09 Å, -1.30 e", "1 O on 4 cations at 2.20 Å, -1.35 e", "1 OH on 2 cations at 2.15 Å, -0.70 e"]}, "cell_A": [[5.038, 0.0, 0.0], [-0.002, 5.249, 0.0], [0.0, 0.0, 31.2]], "fractional_positions": {"Cl": "0.9434 0.3289 0.7760; 0.1109 0.7793 0.2240", "H": "0.7978 0.8572 0.7670; 0.4901 0.5129 0.2562", "O": "0.7791 0.8191 0.7370; 0.4033 0.3626 0.7091; 0.2482 0.8451 0.6871; 0.9049 0.2497 0.6652; 0.7999 0.7329 0.6564; 0.4589 0.1307 0.6287; 0.3117 0.6393 0.6054; 0.9727 0.2337 0.5804; 0.8692 0.7584 0.5735; 0.5314 0.3514 0.5477; 0.3919 0.8498 0.5219; 0.0487 0.2538 0.4969; 0.9455 0.7394 0.4903; 0.6004 0.1464 0.4656; 0.4682 0.6500 0.4384; 0.1244 0.2354 0.4141; 0.0219 0.7600 0.4066; 0.6807 0.3469 0.3819; 0.5466 0.8514 0.3541; 0.1993 0.2542 0.3324; 0.1018 0.7425 0.3220; 0.7547 0.1480 0.2976; 0.6050 0.6385 0.2711; 0.2758 0.2630 0.2525", "Zr": "0.0472 0.5318 0.7071; 0.6644 0.4553 0.6123; 0.1777 0.5369 0.5415; 0.8183 0.4545 0.4455; 0.3341 0.5443 0.3750; 0.9856 0.4521 0.2804", "Hf": "0.5800 0.0440 0.6929; 0.0967 0.9515 0.6244; 0.7425 0.0379 0.5287; 0.2500 0.9574 0.4586; 0.8950 0.0377 0.3621; 0.4012 0.9753 0.2895"}}, "notes_on_the_results": {"doubts": ["This film has left the phase that it was cut from, so its values are those of the lowest form that was found, and its energy for each area isn't that phase's surface energy. ", "The bare film leaves this phase, so the energy of the change from it includes that, and is only rough. "]}, "run_times": ["a crystal's r²SCAN+rVV10 relaxation in VASP, with steps from PET-MAD, 6 runs (12 to 24 atoms): 219 to 776 s each on 16 vCPUs (AMD EPYC, Intel Xeon).", "a search of the faces with the learned potential PET-MAD, 5 runs (36 to 40 atoms): 232 to 459 s each on 16 vCPUs (AMD EPYC, Intel Xeon).", "a film's r²SCAN+rVV10 relaxation in VASP, with steps from PET-MAD, 19 runs (36 to 40 atoms): 577 to 4,136 s each on 16 vCPUs (AMD EPYC, Intel Xeon).", "relaxations with the learned potential PET-MAD, 4 runs (36 to 40 atoms): 36 to 91 s each on 8 vCPUs (AMD EPYC, Intel Xeon).", "a film's single points in VASP, in r²SCAN+rVV10, r²SCAN, PBEsol and the LDA, with Bader's charges by critic2, 2 runs (36 to 40 atoms): 469 to 497 s each on 16 vCPUs (Intel Xeon).", "a film's one-shot HSE06 single point in VASP, after one in r²SCAN+rVV10, 2 runs (36 to 40 atoms): 390 to 517 s each on 16 vCPUs (AMD EPYC, Intel Xeon).", "a film's HSE06 single point in VASP, after one in r²SCAN+rVV10, 2 runs (36 to 40 atoms): 2,094 to 2,162 s each on 32 vCPUs (AMD EPYC, Intel Xeon).", "a crystal's single points in VASP, in r²SCAN+rVV10, r²SCAN, PBEsol and the LDA, with Bader's charges by critic2 (12 atoms): 192 s on 8 vCPUs (AMD EPYC).", "a crystal's one-shot HSE06 single point in VASP, after one in r²SCAN+rVV10, 3 runs (12 atoms): 125 to 210 s each on 8 vCPUs (AMD EPYC).", "a crystal's HSE06 single point in VASP, after one in r²SCAN+rVV10 (12 atoms): 576 s on 16 vCPUs (Intel Xeon).", "a crystal's single points in VASP, in r²SCAN+rVV10, r²SCAN, PBEsol and the LDA, with Bader's charges by critic2, 2 runs (12 atoms): 215 to 322 s each on 16 vCPUs (AMD EPYC).", "a crystal's HSE06 single point in VASP, after one in r²SCAN+rVV10, 2 runs (12 atoms): 929 to 1,308 s each on 32 vCPUs (AMD EPYC).", "a molecule's r²SCAN+rVV10 relaxation in VASP, and its single points in the other functionals (2 atoms): 239 s on 16 vCPUs (AMD EPYC)."]}